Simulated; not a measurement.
{"formula": "Ca2BiO4", "space_group": "Fd-3m", "property": "Bader charges", "method": {"name": "r²SCAN, with Bader's analysis of the density", "program": "our DFT code", "known_error": "In our tests on over 100 crystals, our DFT code's and VASP's mean charges of an element differed by 0.01 e in the median, and by about 0.3 e at most, in perchlorates, where our DFT code's match a calculation with all the electrons."}, "notes": ["A Bader charge is not an oxidation state: in a salt it's usually smaller, and in an alloy it also counts how the atoms share the space.", "Our own script averages the atoms' charges, and gives any maximum of the density on a bond between two like atoms of a non-metal or metalloid to those atoms.", "The values leave out spin–orbit coupling.", "The remaining notes are on the crystal's structure and ground state.", "r²SCAN can choose the wrong magnetic order, or give one to a crystal that really has none."], "caution": "The crystal's structure or ground state is in some doubt; see the notes after the results.", "values": {"mean_charges_e": {"Ca": 1.57, "Bi": 2.04, "O": -1.29}, "mean_basin_volumes_Å3": {"Ca": 11.5, "Bi": 20.2, "O": 16.4}}, "structure": {"origin_choice": 2, "cell": {"a": 9.554}, "sites": [["Ca", "16c", 0, 0, 0], ["Bi", "8b", 0.375, 0.375, 0.375], ["O", "32e", 0.2454, 0.2454, 0.2454]], "relaxed_in": "r²SCAN", "starting_structure": "a calculated one from the Open Quantum Materials Database"}, "ground_state": {"method": "r²SCAN", "program": "our DFT code", "energy_above_hull_meV_per_atom": 77, "magnetic_order": "antiferromagnetic"}, "notes_on_the_results": {"notes": ["The remaining notes are on the crystal's structure and ground state.", "Another structure of this formula, one from Alexandria in space group Pbam, lies 35 meV per atom below the crystal.", "In r²SCAN, a gap as narrow as this crystal's is often half the real one, or less.", "By the formula's charges, its Bi has a partly filled s shell, so in the real crystal those ions may split into two valences, and have no moments. In our tests the lowest forms of BaBiO₃, SrBiO₃ and BiO₂ had two Bi sites and no moments."]}, "run_times": {"this_property": ["Our DFT code, r²SCAN single point with Bader charges (28 atoms, 216 k-points, spin-polarised): 59 s on 16 vCPUs (AMD EPYC)."]}}